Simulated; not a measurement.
{"formula": "LiAg2Cl6", "space_group": "P2_1/c", "property": "orbital make-up of the electronic states", "method": {"name": "r²SCAN+rVV10, with Löwdin's projections of the states", "program": "our DFT code", "known_error": "In our tests on 61 crystals, our DFT code and VASP agreed within 0.05 eV on a centre and 1 point on a share nine times in ten, but another choice of orbitals often changes a share by 10 to 60% of itself, and typically moves a centre by 0.1 eV, or by 0.3 for an early metal's d and 0.7 for a metal's p."}, "notes": ["Our DFT code projects the states on free atoms' orbitals, made orthogonal by Löwdin's method, and our own script averages over energy, so counts and shares are approximate.", "A shell's centre is the mean energy of the middle 80% of its filled states, over all its element's atoms, and its marks are the means around their 10% and 90% points. Its count includes its share of the bonds, so a formally empty shell has one too.", "Energies are from the Fermi level, and states are counted down to −12 eV, or −17 for Cl 3p. A shell may have gaps between its marks, so its centre is a mean and needn't be a level. Weight in a distant band can pull a mark far out, and the centre too.", "Densities of states are of both spins, and are converged to about 5%, except beside narrow peaks and in dips. Those at the Fermi level are averaged over about 0.1 eV, so beside a steep edge they take in its tail.", "The rest of the states lies in shells that aren't named, such as most elements' outer s, or in no orbital, as between the atoms. Most metals' empty p shells aren't projected on, so their neighbours' counts and shares take in part of that weight."], "caution": "The crystal's structure or ground state is in some doubt; see the notes after the results.", "structure": {"cell": {"a": 6.162, "b": 5.638, "c": 12.426, "beta": 111.3}, "sites": [["Li", "2a", 0, 0, 0], ["Ag", "4e", 0.3327, 0.0239, 0.8299], ["Cl", "4e", 0.039, 0.7314, 0.3456], ["Cl", "4e", 0.3031, 0.2441, 0.9875], ["Cl", "4e", 0.3617, 0.7044, 0.17]], "relaxed_in": "r²SCAN+rVV10", "starting_structure": "a calculated one from the Alexandria database"}, "values": {"filled_shells": {"Ag 4d": {"electrons_per_atom": 9.4, "centre_eV": -3.9, "lower_mark_eV": -5.3, "upper_mark_eV": -1.7}, "Cl 3p": {"electrons_per_atom": 5.4, "centre_eV": -2.31, "lower_mark_eV": -4.8, "upper_mark_eV": -0.8}}, "states_at_the_fermi_level_per_eV_per_atom": 0.49, "mean_states_per_eV_per_atom_in_ranges_from_the_fermi_level": {"−1.5 to 0 eV": 0.95, "−0.3 to 0 eV": 0.35, "0 to 0.3 eV": 0.38, "0 to 1.5 eV": 0.22}, "shares_at_the_fermi_level_percent": {"Cl 3p": 70, "Ag 4d": 28, "the rest": 3}, "states_at_the_fermi_level_per_eV_per_atom_of_its_element": {"Ag 4d": 0.61, "Cl 3p": 0.51}}, "ground_state": {"method": "r²SCAN+rVV10", "program": "our DFT code", "energy_above_hull_meV_per_atom": 46, "magnetic_order": "none"}, "notes_on_the_results": {"notes": ["Within 1.5 eV of the Fermi level the density of states, per eV and atom and averaged over about 0.1 eV, is highest (1.79) at −1.35 eV. It stays above half of that from −1.83 to −0.58 eV, which reaches beyond those 1.5 eV. Within 1.5 eV of the Fermi level it is lowest (0.000) at the upper end of that range.", "The remaining notes are on the crystal's structure and ground state.", "The crystal's strongest bonds, judged by their lengths, formed layers before its relaxation, and now form a three-dimensional network.", "By the formula's charges, there are holes on its Ag or its anions, which r²SCAN+rVV10 may spread too far. So the real crystal may have moments or a gap, as most other salts with such holes do in our calculations."]}, "run_times": {"this_property": ["Our DFT code, r²SCAN+rVV10 single point with density of states (18 atoms, 126 k-points, 792-point k-mesh for the density of states): 82 s on 16 vCPUs (Intel Xeon)."]}}